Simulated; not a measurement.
{"material": "amorphous SiO₂/largely crystalline HfO₂ with an oxide layer of 75% Ca and 25% Li", "family": "dipole layers between amorphous silica and largely crystalline hafnia", "design": {"dopant": "Ca", "codopant": "Li", "share": 25}, "added_cations_1e14_per_cm2": {"Ca": 5.44, "Li": 1.81}, "method": "Learned potentials made this structure. NEP89 quenched the two films, and PET-MAD relaxed them, and then, with every mass set to 25 u, melted the middle of the stack at 5000 K, held it at 3200 K for 4.5 ps, cooled it to 1400 K in 9 ps and then to 100 K, and relaxed it. r²SCAN at 500 eV (PAW, Γ point, dipole correction) then relaxed it for up to 12 steps, towards 0.12 eV/Å. Atoms tagged 0 stayed where the potentials put them, and those tagged 2 moved as one body. The undoped stacks' and crystalline oxides' values were calculated beforehand in the DFT code, with the same PAW files. A threshold shift is the vacuum step of a blank, which is the same stack with a layer of HfO₂, less this stack's.", "check_against_measurements": "This method missed its check: for six elements, differences between mean shifts were 0.32 V off, where 0.25 was allowed and predicting no change gives 0.44. That supports a large change's direction, and not its size. The other quantities are unchecked. No measured shift was compared for Ca. No measured shift was compared for Li.", "limits": "There is no silicon channel, gate metal or fixed charge, and the layer was put at the interface by hand. The potentials have no explicit long-range electrostatics. PET-MAD's energies favour large dipoles more than r²SCAN's do, so it probably exaggerates differences between layers. The slab's free faces can set its gap. The melt's height is fixed by an assumed volume for each oxide, which the added thickness mostly repeats.", "note": "This is one small glass. Its step scatters from glass to glass by 0.6 to 1.2 V, depending on the layer, so only the mean of many is a prediction. A state's shares are as the DFT code divides it among the atoms, and another division would give other shares.", "zero_of_the_shifts": "The blank only adds HfO₂ to HfO₂, which should shift nothing, yet its vacuum step lies 0.26 ± 0.05 V from that of the stack with no layer, for an unknown cause. So the zero of these shifts is unsure by about that much, and those from the blank were mostly more negative than the measured ones.", "threshold_shift_of_all_cells_V": {"mean": -0.834, "standard_error": 0.082, "cells": 124, "mean_from_the_stack_with_no_layer": -0.563}, "r2SCAN": {"vacuum_step_hafnia_less_silica_eV": 0.515, "slab_gap_eV": 3.732, "highest_filled_state_shares": {"O": 0.95, "Si": 0.0, "Hf": 0.04, "Ca": 0.0, "Li": 0.0}, "lowest_empty_state_shares": {"O": 0.65, "Si": 0.31, "Hf": 0.0, "Ca": 0.02, "Li": 0.02}, "threshold_shift_V": -1.932, "largest_force_left_eV_per_angstrom": 0.212, "dopants": {"Ca": {"effective_coordination_number": 4.59, "oxygen_bond_angstrom": 2.3, "share_of_its_oxygens_on_Si": 0.65, "share_of_its_oxygens_on_Hf": 0.48}, "Li": {"effective_coordination_number": 2.75, "oxygen_bond_angstrom": 2.01, "share_of_its_oxygens_on_Si": 1.0, "share_of_its_oxygens_on_Hf": 0.0}}, "Si_O_Si_bridges": 42, "oxygens_on_one_Si": 12, "O_O_bonds": 0}, "structure_from_the_learned_potentials": {"cell_angstrom": [10.5, 10.5, 28.0], "elements": "O O O O O O Si O O O O O Si Si O O Si O O Si O O Si Si O O O Si O Si Si O O O O O Si O O O Si O O Si Si Si O Si Si Si Si Si O O Si Si O O O O O Si O O Si O O O O O O O Hf O Hf Hf O Hf Hf Hf O Hf O O O O O O O Hf Hf O Hf Hf O O O O Hf O O O Hf O O O O Hf O O O O O Hf O O O Hf Hf Hf O Hf O O O Hf Hf O O O O O O O O O O Hf Hf O O O Hf O O O Ca O Ca Ca Ca Li O Li O O Ca Ca O", "tags": "110111010000111101000011111101010110011010100010111110011111100110000001211121212222122121212111212211212112111221112111122221221122122221211122111111111111111", "positions_angstrom": [[10.392, 3.253, 13.331], [4.066, 10.007, 13.034], [5.738, 10.232, 6.126], [7.258, 7.251, 12.545], [4.723, 0.939, 15.539], [4.575, 0.816, 10.633], [6.43, 6.566, 7.354], [0.296, 6.633, 11.965], [1.25, 0.537, 7.239], [0.655, 1.933, 5.118], [3.642, 8.702, 6.564], [6.142, 5.999, 8.875], [4.92, 3.476, 11.828], [5.227, 7.023, 9.834], [10.04, 1.35, 8.938], [6.45, 0.043, 12.662], [0.728, 7.141, 7.755], [2.239, 1.751, 9.32], [9.621, 7.134, 5.208], [8.644, 1.46, 8.093], [10.139, 5.967, 7.512], [3.02, 0.403, 5.446], [4.237, 6.072, 12.72], [7.833, 0.325, 11.856], [8.352, 9.393, 11.427], [7.42, 1.182, 10.563], [8.87, 7.183, 10.304], [3.188, 1.545, 15.539], [0.461, 9.756, 5.013], [7.65, 7.948, 11.195], [0.999, 1.764, 8.275], [4.626, 6.49, 11.191], [2.16, 6.698, 7.102], [0.83, 7.101, 9.361], [6.17, 3.548, 10.762], [4.944, 6.432, 6.639], [1.363, 0.512, 5.622], [7.82, 2.771, 8.731], [1.35, 0.545, 12.37], [7.773, 0.113, 7.867], [3.403, 0.561, 9.519], [8.379, 9.39, 5.696], [5.113, 4.697, 12.948], [7.14, 9.61, 6.753], [4.124, 10.233, 6.503], [3.674, 7.267, 7.274], [5.055, 2.127, 12.781], [10.28, 2.947, 6.103], [1.544, 6.962, 12.996], [10.458, 7.539, 10.657], [1.655, 9.706, 11.574], [7.489, 2.776, 10.312], [7.72, 3.498, 13.622], [0.056, 8.493, 7.159], [9.87, 8.713, 5.706], [4.905, 0.578, 12.257], [0.28, 9.074, 10.925], [2.637, 5.786, 12.672], [3.53, 3.569, 11.136], [2.107, 8.44, 12.565], [8.848, 1.271, 12.695], [9.252, 5.818, 6.156], [8.962, 2.128, 6.641], [6.318, 8.173, 10.247], [8.93, 2.97, 12.739], [9.746, 4.379, 5.512], [3.961, 7.389, 8.87], [6.796, 8.162, 7.417], [7.65, 5.815, 6.561], [4.055, 0.388, 7.997], [0.745, 3.134, 7.419], [2.596, 9.829, 10.214], [5.168, 6.691, 21.457], [8.666, 0.699, 15.465], [5.222, 0.396, 17.619], [8.553, 5.793, 17.432], [5.167, 2.807, 22.93], [6.947, 8.39, 18.842], [3.417, 4.103, 22.56], [1.587, 0.34, 17.676], [1.668, 2.808, 22.933], [6.919, 9.354, 22.558], [10.418, 0.324, 21.172], [6.917, 2.854, 20.976], [6.817, 7.005, 17.353], [5.17, 8.059, 22.928], [5.167, 10.5, 22.982], [2.633, 2.641, 14.54], [3.415, 2.852, 20.975], [1.713, 5.698, 17.792], [3.418, 9.354, 22.558], [8.665, 9.48, 18.998], [6.915, 4.103, 22.56], [10.44, 3.087, 18.766], [6.859, 1.804, 17.265], [1.675, 4.241, 19.216], [3.418, 0.326, 21.168], [3.463, 9.768, 17.344], [8.665, 6.69, 21.458], [10.421, 8.104, 20.972], [5.19, 9.46, 19.138], [8.659, 1.74, 19.229], [10.418, 9.351, 22.559], [1.699, 1.683, 19.304], [3.419, 5.576, 21.171], [1.652, 9.42, 19.122], [5.078, 1.693, 19.219], [1.667, 6.69, 21.456], [10.488, 1.696, 17.315], [8.706, 4.23, 18.786], [6.722, 4.522, 17.192], [8.668, 8.058, 22.929], [8.667, 0.0, 22.987], [6.945, 3.122, 18.778], [4.658, 7.118, 13.854], [3.416, 7.052, 17.293], [10.418, 2.851, 20.978], [8.696, 0.449, 17.43], [10.364, 8.324, 18.837], [3.392, 3.119, 18.869], [10.442, 9.689, 17.25], [5.169, 1.44, 21.457], [3.419, 8.103, 20.973], [1.667, 5.249, 22.983], [5.167, 5.25, 22.985], [5.131, 5.687, 17.775], [1.667, 1.44, 21.46], [8.669, 2.809, 22.933], [8.707, 5.715, 15.484], [5.168, 4.22, 19.182], [8.664, 5.249, 22.986], [6.916, 5.576, 21.17], [1.733, 6.942, 19.364], [6.921, 8.104, 20.972], [1.667, 8.058, 22.927], [6.92, 0.328, 21.17], [1.668, 10.499, 22.985], [3.438, 8.367, 18.871], [10.416, 4.104, 22.562], [3.142, 1.902, 17.191], [5.12, 6.938, 19.348], [0.269, 4.385, 17.111], [8.669, 1.441, 21.461], [10.415, 5.576, 21.172], [2.039, 0.319, 15.532], [3.432, 4.56, 17.353], [6.802, 1.761, 14.889], [8.619, 6.974, 19.29], [0.119, 0.992, 14.461], [7.026, 5.669, 14.111], [0.134, 4.938, 14.94], [8.849, 5.479, 9.326], [6.855, 9.785, 17.257], [5.591, 8.542, 13.022], [10.457, 6.868, 17.455], [1.273, 6.93, 14.552], [1.979, 2.758, 12.406], [3.175, 8.776, 14.938], [8.75, 3.432, 11.14]]}, "structure_after_r2SCAN": {"cell_angstrom": [10.5, 10.5, 28.0], "elements": "O O O O O O Si O O O O O Si Si O O Si O O Si O O Si Si O O O Si O Si Si O O O O O Si O O O Si O O Si Si Si O Si Si Si Si Si O O Si Si O O O O O Si O O Si O O O O O O O Hf O Hf Hf O Hf Hf Hf O Hf O O O O O O O Hf Hf O Hf Hf O O O O Hf O O O Hf O O O O Hf O O O O O Hf O O O Hf Hf Hf O Hf O O O Hf Hf O O O O O O O O O O Hf Hf O O O Hf O O O Ca O Ca Ca Ca Li O Li O O Ca Ca O", "tags": "110111010000111101000011111101010110011010100010111110011111100110000001211121212222122121212111212211212112111221112111122221221122122221211122111111111111111", "positions_angstrom": [[10.39, 3.336, 13.043], [3.903, 10.351, 12.926], [5.738, 10.232, 6.126], [7.201, 7.509, 12.458], [4.557, 1.567, 15.215], [4.555, 0.937, 10.523], [6.43, 6.566, 7.354], [0.32, 6.71, 12.05], [1.25, 0.537, 7.239], [0.655, 1.933, 5.118], [3.642, 8.702, 6.564], [6.142, 5.999, 8.875], [4.909, 3.698, 11.681], [5.259, 7.101, 9.795], [10.03, 1.371, 8.952], [6.354, 0.047, 12.512], [0.728, 7.141, 7.755], [2.218, 1.747, 9.33], [9.621, 7.134, 5.208], [8.644, 1.46, 8.093], [10.139, 5.967, 7.512], [3.02, 0.403, 5.446], [4.276, 6.271, 12.721], [7.706, 0.472, 11.72], [8.35, 9.609, 11.237], [7.199, 1.331, 10.471], [8.864, 7.241, 10.378], [3.094, 2.323, 15.146], [0.461, 9.756, 5.013], [7.653, 8.148, 11.104], [0.999, 1.764, 8.275], [4.7, 6.676, 11.199], [2.16, 6.698, 7.102], [0.841, 7.127, 9.371], [6.169, 3.838, 10.593], [4.944, 6.432, 6.639], [1.363, 0.512, 5.622], [7.743, 2.767, 8.595], [1.209, 0.688, 12.221], [7.773, 0.113, 7.867], [3.373, 0.551, 9.498], [8.379, 9.39, 5.696], [5.125, 4.856, 12.846], [7.14, 9.61, 6.753], [4.124, 10.233, 6.503], [3.674, 7.267, 7.274], [5.251, 2.317, 12.529], [10.28, 2.947, 6.103], [1.524, 7.098, 13.136], [10.475, 7.531, 10.68], [1.602, 9.786, 11.606], [7.376, 2.891, 10.14], [7.845, 3.955, 13.418], [0.056, 8.493, 7.159], [9.87, 8.713, 5.706], [4.887, 0.761, 12.127], [0.29, 9.072, 10.935], [2.688, 6.088, 12.652], [3.536, 3.74, 10.967], [1.938, 8.668, 12.83], [8.673, 1.482, 12.517], [9.252, 5.818, 6.156], [8.962, 2.128, 6.641], [6.36, 8.277, 10.086], [8.899, 3.155, 12.539], [9.746, 4.379, 5.512], [3.961, 7.389, 8.87], [6.796, 8.162, 7.417], [7.65, 5.815, 6.561], [4.055, 0.388, 7.997], [0.745, 3.134, 7.419], [2.608, 9.835, 10.266], [4.969, 7.606, 21.003], [8.451, 1.458, 15.141], [5.046, 1.254, 17.313], [8.524, 6.674, 16.998], [4.968, 3.722, 22.476], [6.764, 9.22, 18.391], [3.218, 5.018, 22.106], [1.399, 1.297, 17.3], [1.469, 3.723, 22.479], [6.72, 10.269, 22.104], [10.219, 1.239, 20.718], [6.718, 3.768, 20.522], [6.7, 7.837, 16.885], [4.971, 8.974, 22.474], [4.968, 11.414, 22.528], [2.822, 3.357, 14.003], [3.217, 3.767, 20.521], [1.496, 6.639, 17.127], [3.219, 10.269, 22.104], [8.491, 10.375, 18.57], [6.716, 5.018, 22.106], [10.217, 4.023, 18.39], [6.681, 2.639, 16.889], [1.481, 5.185, 18.654], [3.219, 1.24, 20.714], [3.252, 10.701, 17.032], [8.467, 7.604, 21.004], [10.222, 9.019, 20.518], [5.013, 10.334, 18.763], [8.465, 2.659, 18.819], [10.219, 10.266, 22.105], [1.506, 2.639, 18.866], [3.22, 6.491, 20.717], [1.434, 10.362, 18.72], [4.886, 2.634, 18.805], [1.468, 7.604, 21.002], [10.28, 2.66, 16.896], [8.422, 5.147, 18.389], [6.448, 5.325, 16.588], [8.469, 8.973, 22.475], [8.468, 0.915, 22.533], [6.704, 4.042, 18.336], [4.77, 7.26, 13.876], [3.256, 8.041, 16.744], [10.22, 3.766, 20.524], [8.491, 1.35, 17.105], [10.194, 9.244, 18.4], [3.183, 4.094, 18.41], [10.285, 10.631, 16.763], [4.97, 2.355, 21.003], [3.22, 9.018, 20.519], [1.468, 6.164, 22.529], [4.968, 6.164, 22.531], [4.95, 6.592, 17.227], [1.469, 2.354, 21.006], [8.47, 3.724, 22.479], [8.666, 6.402, 15.082], [4.975, 5.171, 18.686], [8.465, 6.164, 22.532], [6.717, 6.49, 20.716], [1.554, 7.839, 18.808], [6.722, 9.019, 20.518], [1.468, 8.973, 22.473], [6.721, 1.242, 20.716], [1.47, 11.414, 22.531], [3.23, 9.239, 18.455], [10.218, 5.018, 22.108], [2.988, 2.814, 16.746], [4.926, 7.833, 18.843], [-0.119, 5.368, 16.813], [8.471, 2.356, 21.007], [10.216, 6.491, 20.718], [1.884, 1.177, 15.162], [3.236, 5.498, 16.85], [6.591, 2.42, 14.608], [8.47, 7.88, 18.845], [-0.152, 0.93, 14.258], [6.847, 5.978, 14.161], [-0.256, 4.99, 14.672], [8.043, 5.446, 10.379], [6.659, 10.632, 16.863], [5.743, 8.687, 13.111], [10.248, 7.89, 16.935], [1.206, 6.84, 14.669], [1.872, 2.887, 12.08], [3.183, 9.588, 14.913], [8.66, 3.574, 10.929]]}, "run_times": ["melt and quench of 2 cells with the learned potential PET-MAD, 64 runs (159 atoms): 1,928 to 5,851 s each on 4 vCPUs (AMD EPYC, Intel Xeon).", "r²SCAN relaxation, 124 runs (159 atoms): 124 to 1,254 s each on 16 vCPUs (AMD EPYC, Intel Xeon).", "HSE06 single point, 4 runs (159 atoms): 362 to 1,818 s each on 16 vCPUs (AMD EPYC, Intel Xeon)."]}